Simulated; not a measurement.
{"formula": "Sr5Cd2Sb5F", "space_group": "Cmcm", "property": "relaxed structure and formation energy", "method": {"name": "r²SCAN+rVV10", "program": "dft"}, "notes": ["A learned potential took the relaxation's first steps, and DFT finished it. No distortion of lower symmetry was looked for, except any that an order of spins or orbitals brings, so the crystal may be unstable against one.", "The values with spin–orbit coupling rest on a further run, with no atom moved. All the others leave it out.", "The hull is built from a list of measured and predicted phases of these elements, in the same method. Most of those were relaxed by a learned potential and then loosely by DFT, which in a few left the potential's cell as it was.", "A label such as Sr1 counts that element's sites, in the structure's order.", "Our list of phases has no other structure of this formula, so none was compared."], "caution": "Some of these results are doubtful; see the notes after them.", "values": {"formation_energy_eV_per_atom": -1.403, "energy_above_hull_meV_per_atom": 0, "cohesive_energy_eV_per_atom": 3.5, "band_gap_eV": 0.0, "states_at_fermi_level_per_eV_per_atom": 0.06, "unenhanced_sommerfeld_coefficient_mJ_per_K2_per_mol_of_atoms": 0.15, "density_g_per_cm3": 5.51, "volume_Å3_per_atom": 29.93, "magnetic_order": "none", "formation_energy_with_spin_orbit_eV_per_atom": -1.404, "band_gap_with_spin_orbit_eV": 0.0, "states_at_fermi_level_with_spin_orbit_per_eV_per_atom": 0.08, "dimensions_of_bonding": 3, "is_polar": false, "nearest_neighbours_Å": {"Sr–F": 2.51, "Sb–Sb": 2.82, "Cd–Sb": 2.87, "Sr–Sb": 3.3}, "neighbours": {"Sr1": "6 Sb (4 at 3.30 and 2 at 3.32 Å) [octahedron]", "Sr2": "6 Sb (2 at 3.39 and 4 at 3.45 Å) and 4 Cd at 3.48 Å [2 more Sb at 4.14 Å]", "Sr3": "2 F at 2.66 Å (126° apart) and 6 Sb (2 at 3.58 and 4 at 3.62 Å) [1 more Sb at 4.26 Å]", "Sr4": "1 F at 2.51 Å and 5 Sb (2 at 3.31, 2 at 3.38 and 1 at 3.40 Å)", "Cd": "4 Sb (2 at 2.87, 1 at 2.94 and 1 at 2.99 Å) and 2 Sr at 3.48 Å", "Sb1": "2 Cd at 2.94 Å (111° apart) and 6 Sr (4 at 3.38 and 2 at 3.39 Å)", "Sb2": "2 Cd at 2.87 Å (112° apart) and 5 Sr at 3.31 to 3.58 Å [1 more Sr at 4.14 Å]", "Sb3": "1 Sb at 2.82 Å, 1 Cd at 2.99 Å and 6 Sr (2 at 3.30, 2 at 3.45 and 2 at 3.62 Å)", "F": "4 Sr (2 at 2.51 and 2 at 2.66 Å) [FSr₄ tetrahedron, angles 100 to 126°]"}, "shortest_distances_of_other_pairs_Å": {"Sr–Sr": 3.84}, "lowest_mixture_of_other_formulas": [{"formula": "Sr11Cd6Sb12", "space_group": "C2/m", "share_of_atoms": 0.744, "formation_energy_eV_per_atom": -0.99, "structure_is_from": "the Materials Project"}, {"formula": "SrF2", "space_group": "Fm-3m", "share_of_atoms": 0.115, "formation_energy_eV_per_atom": -4.284, "structure_is_from": "the Materials Project"}, {"formula": "SrSb", "space_group": "P-62m", "share_of_atoms": 0.077, "formation_energy_eV_per_atom": -1.161, "structure_is_by_analogy": true}, {"formula": "Sr2Sb3", "space_group": "P2_1/c", "share_of_atoms": 0.064, "formation_energy_eV_per_atom": -0.97, "structure_is_from": "the Materials Project"}], "energy_above_that_mixture_meV_per_atom": -21}, "measured": ["Measured at 120 K: a = 4.758 Å, b = 22.145 Å and c = 14.727 Å (Saparov and Bobev, Dalton Transactions, 2010; COD 7026687). The relaxed volume is 0.3% larger. In the measured cell, the relaxed fractional coordinates put every atom within 0.02 Å of its measured place.", "Measured: volume 29.84 Å³/atom (120 K, diffraction)."], "structure": {"cell": {"a": 4.753, "b": 22.161, "c": 14.777}, "sites": [["Sr", "4a", 0, 0, 0], ["Sr", "4c", 0, 0.0976, 0.25], ["Sr", "4c", 0, 0.8988, 0.25], ["Sr", "8f", 0, 0.2716, 0.12], ["Cd", "8f", 0, 0.3686, 0.586], ["Sb", "4c", 0, 0.7068, 0.25], ["Sb", "8f", 0, 0.1494, 0.5189], ["Sb", "8f", 0, 0.4954, 0.6546], ["F", "4c", 0, 0.3444, 0.25]], "relaxed_in": "r²SCAN+rVV10", "before_relaxation": {"source": "a measured one from the Crystallography Open Database", "space_group": "Cmcm", "cell": {"a": 4.758, "b": 22.145, "c": 14.727}, "sites": [["Sr", "4a", 0, 0, 0], ["Sr", "4c", 0, 0.0975, 0.25], ["Sr", "4c", 0, 0.8994, 0.25], ["Sr", "8f", 0, 0.2714, 0.1199], ["Cd", "8f", 0, 0.3679, 0.5858], ["Sb", "4c", 0, 0.7066, 0.25], ["Sb", "8f", 0, 0.1494, 0.5188], ["Sb", "8f", 0, 0.4946, 0.6547], ["F", "4c", 0, 0.3445, 0.25]]}}, "notes_on_the_results": {"notes": ["The states at the Fermi level are averaged over about 0.1 eV. Its bands overlap so little that this average may be what gives it most of them, so they and the Sommerfeld coefficient are only rough.", "The formation energy is relative to fcc Sr (ferromagnetic in r²SCAN+rVV10, unlike the real metal; the moments lower that metal by about 8 meV per Sr atom), hcp Cd, rhombohedral Sb and F₂ molecules.", "The relaxed crystal is itself among the listed phases, one from the Materials Project, and the Materials Project or the COD lists a sample in its space group.", "No moments survive from a start with parallel spins.", "It has no gap, as the valence and conduction bands overlap, by at least 0.13 eV.", "With spin–orbit coupling it has no gap, as the valence and conduction bands overlap by at least 0.11 eV. Without it there is none, as they overlap by at least 0.13 eV. The two overlaps come from different k-points, so a change in them needn't all be the coupling's.", "Its bands, in r²SCAN+rVV10, touch or overlap only slightly, and that functional can close a real gap."], "on_the_method": {"known_error": "On compounds with a large volume per atom in our tests, it missed measured formation enthalpies by 0.06 eV per atom and volumes by 1.7% on average. Its competing phases and elements may have used any of our builds. Put on one zero, their energies agreed within 0.13 meV per atom in nine of ten, but about one magnetic run in fifty ended in another state."}}, "run_times": {"relaxation_and_ground_state": ["The learned potential PET-MAD, first guess at the structure, which DFT may not use (26 atoms): 8 s on 4 vCPUs (AMD EPYC).", "r²SCAN+rVV10 single point (26 atoms, 10 k-points, spin-polarised): 30 s on 4 vCPUs (AMD EPYC).", "r²SCAN+rVV10 single point, 4 runs (26 atoms): from 16 s (81 k-points, light settings) to 32 s (144 k-points) on 16 vCPUs (AMD EPYC), summing to 1.7 min.", "r²SCAN+rVV10 relaxation (26 atoms, 24 k-points, 6 steps): 26 s on 16 vCPUs (AMD EPYC).", "r²SCAN+rVV10 single point with band energies, 3 runs (26 atoms, 81 k-points): from 31 s (bands at 21 k-points) to 68 s (bands at 88 k-points) on 16 vCPUs (AMD EPYC), summing to 2.3 min.", "r²SCAN+rVV10 single point with density of states (26 atoms, 24 k-points, 192-point k-mesh for the density of states): 47 s on 16 vCPUs (AMD EPYC).", "r²SCAN+rVV10+SOC single point with density of states (26 atoms, 24 k-points, 192-point k-mesh for the density of states): 18 min on 16 vCPUs (AMD EPYC).", "r²SCAN+rVV10+SOC single point with band energies (26 atoms, 24 k-points, bands at 14 k-points): 51 s on 16 vCPUs (AMD EPYC).", "Together these used 6.3 vCPU-hours."]}}